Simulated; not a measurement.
{"formula": "Rb2LaDySe4", "space_group": "P2/m", "property": "band gap", "method": {"name": "HSE06, without phonons or spin–orbit coupling", "program": "our DFT code", "known_error": "In our tests on six semiconductors with 4f electrons in the core, HSE06's gap was narrower than the measured one, mostly an edge of absorption, by 0.35 eV on average and by up to 0.6."}, "notes": ["Real 4f levels can lie within the gap, and absorb light below it.", "Coordinates of k are in the reciprocal axes of the conventional cell.", "The remaining notes are on the crystal's structure and ground state.", "Dy is calculated as trivalent, with its 4f electrons held in the core, so their moment and levels are left out. Its PAW file is pslibrary's, regenerated with an added f projector that was set by agreement with VASP."], "values": {"band_gap_eV": 2.8, "gap_type": "indirect, but nearly direct", "valence_top_at": "Γ", "conduction_bottom_at": "zone-boundary point k = (0.5, 0.5, −0.5)", "least_direct_gap_eV": 2.82, "least_direct_gap_at": "Γ"}, "structure": {"cell": {"a": 7.479, "b": 4.312, "c": 8.276, "beta": 107.46}, "sites": [["Rb", "1a", 0, 0, 0], ["Rb", "1e", 0.5, 0.5, 0], ["La", "1f", 0, 0.5, 0.5], ["Dy", "1g", 0.5, 0, 0.5], ["Se", "2m", 0.2462, 0, 0.703], ["Se", "2n", 0.2779, 0.5, 0.3014]], "relaxed_in": "r²SCAN+rVV10", "starting_structure": "a calculated one from the Alexandria database"}, "ground_state": {"method": "r²SCAN+rVV10", "program": "our DFT code", "energy_above_hull_meV_per_atom": 10, "band_gap_eV": 2.36, "magnetic_order_without_4f_moments": "none"}, "run_times": {"this_property": ["Our DFT code, HSE06 single point with band energies (8 atoms, 48 k-points, bands at 5 k-points): 3.6 min on 16 vCPUs (Intel Xeon)."]}}